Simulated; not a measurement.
{"formula": "Sc2V4Ga3N3", "space_group": "C2/c", "property": "relaxed structure and formation energy", "method": {"name": "r²SCAN", "program": "dft", "known_error": "On magnetic metals in our tests, it missed measured formation enthalpies by 0.08 eV per atom and volumes by 2% on average. Its competing phases and elements may have used any of our builds. Put on one zero, their energies agreed within 0.13 meV per atom in nine of ten, but about one magnetic run in fifty ended in another state."}, "notes": ["A learned potential took the relaxation's first steps, and DFT finished it. No distortion of lower symmetry was looked for, except any that an order of spins or orbitals brings, so the crystal may be unstable against one.", "The hull is built from a list of measured and predicted phases of these elements, in the same method. Most of those were relaxed by a learned potential and then loosely by DFT, which in a few left the potential's cell as it was.", "In our tests the cohesive energies of 22 transition metals missed by 0.4 eV per atom on average, and a compound carries its elements' errors in proportion.", "The states at the Fermi level are averaged over about 0.1 eV.", "A label such as V1 counts that element's sites, in the structure's order.", "Our list of phases has no other structure of this formula, so none was compared."], "caution": "Some of these results are doubtful; see the notes after them.", "values": {"formation_energy_eV_per_atom": -1.103, "energy_above_hull_meV_per_atom": 25, "cohesive_energy_eV_per_atom": 5.24, "band_gap_eV": 0.0, "states_at_fermi_level_per_eV_per_atom": 0.44, "unenhanced_sommerfeld_coefficient_mJ_per_K2_per_mol_of_atoms": 1.03, "density_g_per_cm3": 5.93, "volume_Å3_per_atom": 12.72, "magnetic_order": "antiferromagnetic", "kind_of_order_is_decided_in_this_method": true, "net_moment_μB_per_formula_unit": 0.0, "dimensions_of_bonding": 3, "is_polar": false, "nearest_neighbours_Å": {"V–N": 1.99, "Sc–N": 2.2, "Ga–Ga": 2.64}, "neighbours": {"Sc": "3 N (2 at 2.20 and 1 at 2.26 Å), 8 V at 2.93 to 3.09 Å, 6 Ga at 3.00 to 3.39 Å and 2 Sc at 3.24 and 3.62 Å", "V1 and V2": "3 N at 1.99 to 2.03 Å, 5 V (2 at 2.60 to 2.62 and 3 at 3.01 to 3.05 Å), 3 Ga at 2.71 Å and 4 Sc at 2.93 to 3.09 Å", "Ga1 and Ga2": "4 Ga at 2.64 to 2.66 Å, 4 V at 2.71 Å and 4 Sc at 3.00 to 3.39 Å", "N1": "4 V at 1.99 Å and 2 Sc at 2.26 Å [NV₄Sc₂ octahedron, angles 82 to 98°]", "N2": "4 V (2 at 2.00 and 2 at 2.03 Å) and 2 Sc at 2.20 Å [NV₄Sc₂ octahedron, angles 80 to 98°]"}, "lowest_mixture_of_other_formulas": [{"formula": "V2N", "space_group": "P-31m", "share_of_atoms": 0.333, "formation_energy_eV_per_atom": -1.094, "structure_is_from": "the Materials Project"}, {"formula": "ScN", "space_group": "Fm-3m", "share_of_atoms": 0.278, "formation_energy_eV_per_atom": -2.18, "structure_is_from": "the Materials Project"}, {"formula": "V2Ga5", "space_group": "P4/mbm", "share_of_atoms": 0.194, "formation_energy_eV_per_atom": -0.305, "structure_is_from": "the Materials Project"}, {"formula": "ScV2Ga4", "space_group": "I4/mmm", "share_of_atoms": 0.194, "formation_energy_eV_per_atom": -0.505, "structure_is_from": "the Materials Project"}], "energy_above_that_mixture_meV_per_atom": 25}, "structure": {"cell": {"a": 9.073, "b": 5.262, "c": 13.145, "beta": 103.28}, "sites": [["Sc", "8f", 0.0437, 0.0801, 0.8915], ["V", "8f", 0.109, 0.4154, 0.075], ["V", "8f", 0.2256, 0.4192, 0.4247], ["Ga", "4e", 0, 0.459, 0.25], ["Ga", "8f", 0.2304, 0.1479, 0.2506], ["N", "4c", 0.25, 0.25, 0], ["N", "8f", 0.0818, 0.2448, 0.4998]], "relaxed_in": "r²SCAN", "before_relaxation": {"source": "a calculated one from the Open Quantum Materials Database", "space_group": "C2/c", "cell": {"a": 9.093, "b": 5.286, "c": 13.063, "beta": 103.43}, "sites": [["Sc", "8f", 0.0427, 0.0797, 0.8902], ["V", "8f", 0.1091, 0.4173, 0.0732], ["V", "8f", 0.2251, 0.4199, 0.4268], ["Ga", "4e", 0, 0.4568, 0.25], ["Ga", "8f", 0.2316, 0.1491, 0.2506], ["N", "4c", 0.25, 0.25, 0], ["N", "8f", 0.0813, 0.2434, 0.4997]]}}, "notes_on_the_results": {"notes": ["Through its 3 N, Sc shares edges with 1 Sc and 2 V, and corners with 1 Sc (Sc–N–Sc 180°) and 8 V. Through its 3 N, each V shares edges with 1 Sc and 2 V, and corners with 4 Sc and 5 V (V–N–V 98 to 180°). That count leaves out Ga.", "The formation energy is relative to hcp Sc (ferromagnetic in r²SCAN, unlike the real metal; the moments lower that metal by about 40 meV per Sc atom), bcc V, α-Ga and N₂ molecules.", "Only some starts reach its moments, and DFT often gives such a metal moments that the real one lacks, so this one's may not be real."]}, "run_times": {"relaxation_and_ground_state": ["The learned potential PET-OMat, first guess at the structure, which DFT may not use (24 atoms): 8 s on 4 vCPUs (AMD EPYC).", "r²SCAN single point (24 atoms, 36 k-points, spin-polarised): 46 s on 4 vCPUs (AMD EPYC).", "r²SCAN single point, 59 runs: from 9 s (24 atoms, 120 k-points, light settings) to 2.0 min (48 atoms, 60 k-points, spin-polarised, light settings) on 16 vCPUs, summing to 51 min.", "r²SCAN relaxation, 4 runs (24 atoms): from 29 s (147 k-points, 7 steps) to 1.9 min (144 k-points, spin-polarised, 9 steps) on 16 vCPUs, summing to 4.7 min.", "r²SCAN single point with band energies (24 atoms, 288 k-points, bands at 203 k-points, spin-polarised): 2.5 min on 16 vCPUs (AMD EPYC).", "Together these used 16 vCPU-hours."]}}